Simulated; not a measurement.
{"formula": "RbBaAsI6", "space_group": "P312", "property": "relaxed structure and formation energy", "method": {"name": "r²SCAN+rVV10", "program": "our DFT code"}, "notes": ["A learned potential took the relaxation's first steps, and DFT finished it. No distortion of lower symmetry was looked for, except any that an order of spins or orbitals brings, so the crystal may be unstable against one.", "The values with spin–orbit coupling rest on a further run, with no atom moved. All the others leave it out. In our tests on six compounds, our DFT code and VASP differed by 0.01 eV per atom on average in the coupling's effect on the formation energy.", "The hull is built from a list of measured and predicted phases of these elements, in the same method. Most of those were relaxed by a learned potential and then loosely by DFT, which in a few left the potential's cell as it was.", "The formation energy is relative to bcc Rb, bcc Ba, grey As and solid I₂.", "Our list of phases has no other structure of this formula, so none was compared.", "The gap of a halide in r²SCAN+rVV10 is typically 25 to 35% too narrow, by our tests.", "With spin–orbit coupling a gap in r²SCAN+rVV10 is usually too narrow, so it needn't be nearer the real one than the gap without."], "values": {"formation_energy_eV_per_atom": -1.075, "energy_above_hull_meV_per_atom": 105, "cohesive_energy_eV_per_atom": 2.72, "band_gap_eV": 2.74, "gap_is_direct": false, "least_direct_gap_eV": 2.76, "density_g_per_cm3": 4.07, "volume_Å3_per_atom": 48.07, "magnetic_order": "none", "formation_energy_with_spin_orbit_eV_per_atom": -1.063, "band_gap_with_spin_orbit_eV": 2.5, "least_direct_gap_with_spin_orbit_eV": 2.52, "dimensions_of_bonding": 3, "is_polar": false, "nearest_neighbours_Å": {"As–I": 2.88, "Ba–I": 3.42, "Rb–I": 3.61}, "neighbours": {"Rb": "6 I at 3.61 Å [RbI₆ octahedron, angles 79 to 95°]", "Ba": "6 I at 3.42 Å [BaI₆ octahedron, angles 73 to 97°]", "As": "6 I at 2.88 Å [AsI₆ octahedron]", "I": "1 As at 2.88 Å, 1 Ba at 3.42 Å and 1 Rb at 3.61 Å"}, "lowest_mixture_of_other_formulas": [{"formula": "Rb3As2I9", "space_group": "P6_3/mmc", "share_of_atoms": 0.518, "formation_energy_eV_per_atom": -0.873, "structure_is_from": "Alexandria"}, {"formula": "BaI2", "space_group": "Pnma", "share_of_atoms": 0.333, "formation_energy_eV_per_atom": -2.096, "structure_is_from": "the Materials Project"}, {"formula": "AsI3", "space_group": "R-3", "share_of_atoms": 0.148, "formation_energy_eV_per_atom": -0.198, "structure_is_from": "the Materials Project"}], "energy_above_that_mixture_meV_per_atom": 105}, "structure": {"cell": {"a": 8.264, "c": 7.314}, "sites": [["Rb", "1a", 0, 0, 0], ["Ba", "1d", "1/3", "2/3", 0.5], ["As", "1f", "2/3", "1/3", 0.5], ["I", "6l", 0.39, 0.0493, 0.7344]], "relaxed_in": "r²SCAN+rVV10", "before_relaxation": {"source": "a calculated one from the Alexandria database", "space_group": "P312", "cell": {"a": 8.388, "c": 7.792}, "sites": [["Rb", "1a", 0, 0, 0], ["Ba", "1d", "1/3", "2/3", 0.5], ["As", "1f", "2/3", "1/3", 0.5], ["I", "6l", 0.3917, 0.0498, 0.7217]]}}, "notes_on_the_results": {"notes": ["Through its 6 I, Ba shares edges with 3 As. Through its 6 I, As shares edges with 3 Ba. That count leaves out Rb.", "No moments survive from a start with parallel spins.", "The band gap is indirect, from a point near k = (0.25, 0.19, 0.29) to a point near k = (0.32, 0.32, 0.25). At their nearest, the two edges' k-points lie 0.16 Å⁻¹ apart. The least direct gap lies at a point near k = (0.32, 0.32, 0.25). Here k is in the reciprocal axes of the conventional cell."], "on_the_method": {"known_error": "On compounds with a large volume per atom in our tests, it missed measured formation enthalpies by 0.06 eV per atom and volumes by 1.7% on average. Its competing phases and elements may have used any of our builds. Put on one zero, their energies agreed within 0.13 meV per atom in nine of ten, but about one magnetic run in fifty ended in another state."}}, "run_times": {"relaxation_and_ground_state": ["The learned potential PET-MAD, first guess at the structure, which DFT may not use (9 atoms): 14 s on 4 vCPUs (AMD EPYC).", "Our DFT code, r²SCAN+rVV10 single point, 2 runs (9 atoms, 3×3×3 k-mesh): 22 s and 35 s (spin-polarised) on 4 vCPUs (Intel Xeon).", "Our DFT code, r²SCAN+rVV10 relaxation (9 atoms, 3×3×3 k-mesh, 6 steps): 59 s on 4 vCPUs (Intel Xeon).", "Our DFT code, r²SCAN+rVV10 relaxation (9 atoms, 96 k-points, 2 steps): 11 s on 16 vCPUs (Intel Xeon).", "Our DFT code, r²SCAN+rVV10 single point with band energies, 2 runs (9 atoms, 24 k-points): 22 s (bands at 40 k-points) and 25 s (bands at 37 k-points) on 16 vCPUs (Intel Xeon).", "Our DFT code, r²SCAN+rVV10 single point with band energies (9 atoms, 24 k-points, bands at 33 k-points): 43 s on 4 vCPUs (Intel Xeon).", "Our DFT code, r²SCAN+rVV10+SOC single point with band energies, 2 runs (9 atoms, 3×3×3 k-mesh): 19 s (bands at 10 k-points) and 37 s (with a search for the band edges over many further k-points) on 16 vCPUs (Intel Xeon).", "Together these used 42 vCPU-minutes."]}}